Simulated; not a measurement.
{"formula": "Ta3Zn2N", "space_group": "P4_132", "property": "Bader charges", "method": {"name": "r²SCAN, with Bader's analysis of the density", "program": "our DFT code", "known_error": "In our tests on over 100 crystals, our DFT code's and VASP's mean charges of an element differed by 0.01 e in the median, and by about 0.3 e at most, in perchlorates, where our DFT code's match a calculation with all the electrons."}, "notes": ["A Bader charge is not an oxidation state: in a salt it's usually smaller, and in an alloy it also counts how the atoms share the space.", "Our own script averages the atoms' charges, and gives any maximum of the density on a bond between two like atoms of a non-metal or metalloid to those atoms.", "Electrons between the atoms, as in an electride, count as an atom's unless the density has a maximum there.", "The values leave out spin–orbit coupling."], "values": {"mean_charges_e": {"Ta": 0.9, "Zn": -0.43, "N": -1.84}, "mean_basin_volumes_Å3": {"Ta": 15.1, "Zn": 14.4, "N": 9.9}}, "structure": {"cell": {"a": 6.949}, "sites": [["Ta", "12d", 0.125, 0.2068, 0.4568], ["Zn", "8c", 0.0713, 0.0713, 0.0713], ["N", "4a", 0.375, 0.375, 0.375]], "relaxed_in": "r²SCAN", "starting_structure": "a calculated one from the Alexandria database"}, "ground_state": {"method": "r²SCAN", "program": "our DFT code", "energy_above_hull_meV_per_atom": 14, "magnetic_order": "none"}, "run_times": {"this_property": ["Our DFT code, r²SCAN single point with Bader charges (24 atoms, 256 k-points): 72 s on 4 vCPUs (AMD EPYC)."]}}